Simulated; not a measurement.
{"formula": "ZnCrSnS4", "space_group": "Imma", "property": "band gap", "method": {"name": "HSE06, without phonons or spin–orbit coupling", "program": "dft", "known_error": "In our tests HSE06 left no gap in two magnets that are measured to have one of about 1 eV or more."}, "notes": ["The calculation keeps the crystal's symmetry, so it could miss a gap that needs orbitals or charges to order, or atoms to pair.", "The remaining notes are on the crystal's structure and ground state.", "Without a U, r²SCAN can turn an insulating sulfide or selenide with moments into a metal, as r²SCAN did GaV₄S₈ in our tests, though most such metals had no gap in HSE06 either.", "r²SCAN can give a metal moments that are too large, or that the real one lacks, and can choose the wrong order."], "structure": {"cell": {"a": 7.296, "b": 7.351, "c": 10.427}, "sites": [["Zn", "4e", 0, 0.25, 0.628], ["Cr", "4c", 0.25, 0.25, 0.25], ["Sn", "4a", 0, 0, 0], ["S", "8h", 0, 0.0238, 0.2505], ["S", "8i", 0.2459, 0.25, 0.4812]], "relaxed_in": "r²SCAN", "starting_structure": "a calculated one from the Alexandria database"}, "values": {"band_gap_eV": 0.0}, "ground_state": {"method": "r²SCAN", "program": "dft", "energy_above_hull_meV_per_atom": 99, "band_gap_eV": 0.0, "band_gap_with_spin_orbit_eV": 0.0, "magnetic_order": "ferromagnetic"}, "notes_on_the_results": {"notes": ["Neither spin has a gap at the Fermi level in HSE06."]}, "run_times": {"this_property": ["HSE06 single point (14 atoms, 4×4×4 k-mesh, spin-polarised): 73 s on 16 vCPUs (AMD EPYC).", "HSE06 single point (14 atoms, 4×4×4 k-mesh, spin-polarised): 67 s on 32 vCPUs (AMD EPYC).", "PBEsol+U single point, 2 runs (14 atoms, 2×2×2 k-mesh, spin-polarised): 7 to 8 s each on 4 vCPUs (AMD EPYC).", "PBEsol+U search for the lowest filling of the orbitals (14 atoms, 2×2×2 k-mesh, spin-polarised, light settings): 50 s on 4 vCPUs (AMD EPYC).", "Together these used 60 vCPU-minutes."]}}